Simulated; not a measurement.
{"property": "core-level binding energies and their shifts (XPS)", "surface": "bare RuAl(110)", "species": "GeCl4 (germanium tetrachloride), after a reaction on the surface. It is split into ClGe (bonded to the surface's Ru) and 3 × Cl (bonded to the surface's Al and Ru). Within the adsorbate 3 Ge–Cl bonds opened.", "structure_from": "r²SCAN+rVV10 in our DFT code relaxed it, after a search with a learned potential. That search was for the whole adsorbate and met this product on the way, so other products may lie lower, and the barrier to it wasn't calculated. In that functional it lies at -5.15 eV from the clean slab and the free adsorbate.", "series": ["Core levels of the products of the adsorption of the compounds MCl4 on bare RuAl(110), changing the central atom M", "Core levels of the products of the adsorption of GeCl4 on bare silicides and aluminides, changing the compound"], "slab": "The slab was cut from the bulk crystal, with 4 atomic layers. The lowest 2 are held at the bulk's places. Here its cell has 32 Ru, 32 Al, Ge and 4 Cl in all, on 1.00 nm², which makes 1.00 of the added species per nm².", "definition": "A binding energy is the energy that takes one electron out of that atom's core shell, with the other electrons relaxed and the nuclei held, as in the main line of an X-ray photoelectron spectrum (XPS). It counts from the Fermi level. For a shift from a gas, the clean face's work function is added. A shift is this line less the other, so that a positive one is a higher binding energy. Its initial-state part is the change in the depth of the shell's Kohn–Sham level without a hole, and its final-state part is the rest, which is negative where the hole is better screened. Satellites, multiplets and vibrations are left out.", "method": "Plane-wave PAW DFT in VASP 6.6.1, in r²SCAN, RPBE and PBEsol, all on that one structure, with a cutoff of 450 eV, real-space projectors, Gaussian smearing of 0.15 eV, a Γ-centred 3×3 mesh, and the Coulomb kernel cut off across the vacuum. The PAW files are Ru, Al_GW, Ge_d and Cl_GW. Each energy is the difference of two self-consistent total energies, with and without the hole (ΔSCF). The hole is spherical and has no spin, and the rest of the core is frozen. The runs have no spin. The electron goes to the Fermi level. Our own classical correction, for a charge and its mirror image with the calculated dipole, takes out the repulsion of the hole's periodic images. Ge's 3d shell is in the valence, so a hole in its 3p shell stands in for one in 3d. Charges are Bader's, from critic2, and count the hole's own. They're only a rough guide to a shift, since a hole makes its atom's basin swell, and the border between two atoms of one element moves easily. So a species' gain of Bader electrons overstates what the hole draws from the slab, most of all where its atom is bonded to the surface. A bond here is a distance within about 0.4 Å of the sum of two covalent radii.", "scale": "The calculation gives only differences, so each functional is made to match one measured line of each element, which no shift depends on: Ge 3d5/2 at 36.85 eV in GeH4 gas (our estimate from the unresolved doublet's 36.9 eV in Perry and Jolly, 1973, on a later calibration); Cl 2p3/2 at 207.39 eV in HCl gas (as given by Beach, 1985); Ru 3d5/2 at 280 eV from the Fermi level in ruthenium (as given by the X-Ray Data Booklet); Al 2p3/2 at 72.7 eV from the Fermi level in aluminium (as given by Preobrajenski et al., 2021).", "known_errors": "Our lab check was on faces of metals, clean and with atoms or small molecules. r²SCAN missed 19 measured shifts of the substrate's own top atoms by 0.07 eV on average, or 20% of their mean size (RPBE by 0.06 eV and PBEsol by 0.06 eV), and by 0.1 at most, and had the right sign in 15 of the 15 of 0.2 eV or more. It missed 34 binding energies by 0.20 eV on average, or 0.05% (RPBE by 0.26 eV and PBEsol by 0.27 eV), and by 0.7 at most. In a change of those from one species or surface to another it missed by 0.29 eV, or 23% of the changes' mean size. That met our own marks. It had no case like this one, with such a species on this sort of substrate, so these values' errors may be larger. The scale of Ru and Al is set in a metallic crystal, and carries over to other materials less well. On such scales r²SCAN's binding energies of gases were off from measurements by -0.1 to +0.1 eV for Sn, -1.2 to -0.3 eV for Ti, -1.1 to -0.3 eV for Cr, +0.3 to +0.4 eV for Fe and +0.2 to +0.9 eV for Co (at most 0.3%), and no other element was tested. A distance between such a line and another element's has that error too, and shifts between like compounds should be surer. On the molecules by which we chose the PAW files, r²SCAN's shifts differed on average from those of all-electron PySCF, whose whole core relaxes, by 0.04 eV for Ge (1%; 5 molecules; 0.10 eV in the final-state part alone), 0.09 eV for Cl (3%; 7 molecules; 0.03 eV in the final-state part alone), 0.34 eV for Ru (5%; 3 molecules; 0.07 eV in the final-state part alone) and 0.15 eV for Al (6%; 6 molecules; 0.09 eV in the final-state part alone). In tests on Al, Cu or Ru, a line moved by 0.02 eV on average and 0.07 at most with the holes twice as far apart, at the same coverage (6 holes, in PBEsol); by 0.01 eV on average and 0.02 at most with a finer k-mesh (6 holes, in PBEsol); by 0.04 eV on average and 0.14 at most with a cutoff of 600 eV and exact projectors (6 holes, in r²SCAN). At the top of a tall species the holes' distance moved one by 0.11 eV. No thicker slab of a metal was tested. No shift of a surface species from a free molecule was checked against measurements, and such a one also has the error of the face's vacuum level. The lines are for this coverage, and include the field of the species in the other cells. In three PBEsol tests outside metals, a quarter of the coverage moved a line by 0.14 to 0.37 eV, or 14 to 27% of the species' change to the vacuum level. A line also depends on its structure: bonds 0.02 Å shorter moved one molecule's Hf 4f by 0.22 eV.", "not_calculated": "The lines of 2 further sorts of atom in or beside the species.", "substrate": {"about": "Its own lines are of a hole in a supercell of 128 atoms of the bulk crystal, at the slab's calculated lattice. The scales' crystals have lattices of their own, so even a pure metal's line can differ a little from the one that sets its scale.", "binding_energy_eV": {"Ru 3d5/2": {"r²SCAN": 278.67, "RPBE": 278.71, "PBEsol": 278.68}, "Al 2p3/2": {"r²SCAN": 71.62, "RPBE": 71.71, "PBEsol": 71.67}}, "clean_face's_work_function_eV": {"r²SCAN": 4.75, "RPBE": 4.58, "PBEsol": 4.8}, "work_function_with_the_species_in_r²SCAN_eV": 5.11}, "lines": [{"line": "Ge 3d5/2", "atom": "Ge1", "which_is": "Ge in ClGe, bonded to Cl, and to 2 Ru of the surface", "atoms_like_it_with_itself": 1, "bond_lengths_ang": {"Cl": [2.15], "surface Ru": [2.3, 2.42]}, "height_over_the_clean_face's_outermost_heavy_atom_ang": 1.9, "binding_energy_eV": {"r²SCAN": 29.25, "RPBE": 29.38, "PBEsol": 29.38}, "shifts": [{"from": "free GeCl4's Ge bonded to 4 Cl", "eV": {"r²SCAN": -5.42, "RPBE": -5.27, "PBEsol": -5.08}, "initial-state_part_in_r²SCAN_eV": -2.21, "final-state_part_in_r²SCAN_eV": -3.21}], "in_r²SCAN": {"bader_charge_without_and_with_the_hole_e": [0.51, 0.26], "species'_gain_of_bader_electrons_with_the_hole": 1.2, "correction_for_the_hole's_images_already_included_eV": 0.0}}, {"line": "Cl 2p3/2", "atom": "Cl2", "which_is": "Cl, bonded to 2 Ru and Al of the surface", "atoms_like_it_with_itself": 3, "bond_lengths_ang": {"surface Ru": [2.42, 2.5], "surface Al": [2.44]}, "height_over_the_clean_face's_outermost_heavy_atom_ang": 1.9, "binding_energy_eV": {"r²SCAN": 198.9, "RPBE": 198.94, "PBEsol": 199.01}, "shifts": [{"from": "free GeCl4's Cl bonded to Ge", "eV": {"r²SCAN": -2.88, "RPBE": -2.88, "PBEsol": -2.69}, "initial-state_part_in_r²SCAN_eV": 0.17, "final-state_part_in_r²SCAN_eV": -3.05}], "in_r²SCAN": {"bader_charge_without_and_with_the_hole_e": [-0.61, -0.1], "species'_gain_of_bader_electrons_with_the_hole": 0.62, "range_of_the_like_atoms'_initial-state_shifts_from_this_one_eV": [-0.06, 0.04], "correction_for_the_hole's_images_already_included_eV": -0.01}}, {"line": "Cl 2p3/2", "atom": "Cl3", "which_is": "Cl in ClGe, bonded to Ge", "atoms_like_it_with_itself": 1, "bond_lengths_ang": {"Ge": [2.15]}, "height_over_the_clean_face's_outermost_heavy_atom_ang": 4.0, "doubt": "The hole draws much of an electron from the slab, although it lies over 4 Å above the surface. That state may be weak in a spectrum, whose main line would then lie higher.", "binding_energy_eV": {"r²SCAN": 198.42, "RPBE": 198.48, "PBEsol": 198.49}, "shifts": [{"from": "free GeCl4's Cl bonded to Ge", "eV": {"r²SCAN": -3.36, "RPBE": -3.34, "PBEsol": -3.22}, "initial-state_part_in_r²SCAN_eV": -0.75, "final-state_part_in_r²SCAN_eV": -2.61}], "in_r²SCAN": {"bader_charge_without_and_with_the_hole_e": [-0.5, 0.04], "species'_gain_of_bader_electrons_with_the_hole": 0.86, "correction_for_the_hole's_images_already_included_eV": -0.08}}, {"line": "Ru 3d5/2", "atom": "Ru4", "which_is": "surface Ru bonded to 6 Al and 4 Ru, and to 2 Cl of the species", "atoms_like_it_with_itself": 1, "bond_lengths_ang": {"Al": [2.55, 2.57, 2.67, 2.71, 2.73, 2.74], "Ru": [2.93, 2.97, 3.13, 3.16], "species Cl": [2.49, 2.5]}, "height_over_the_clean_face's_outermost_heavy_atom_ang": 0.2, "binding_energy_eV": {"r²SCAN": 278.91, "RPBE": 278.93, "PBEsol": 278.92}, "shifts": [{"from": "the substrate's own line", "eV": {"r²SCAN": 0.25, "RPBE": 0.22, "PBEsol": 0.24}, "initial-state_part_in_r²SCAN_eV": 0.45, "final-state_part_in_r²SCAN_eV": -0.2}], "in_r²SCAN": {"bader_charge_without_and_with_the_hole_e": [-1.17, -1.07], "correction_for_the_hole's_images_already_included_eV": 0.0}}, {"line": "Al 2p3/2", "atom": "Al5", "which_is": "surface Al bonded to 6 Ru and 3 Al, and to Cl of the species", "atoms_like_it_with_itself": 2, "bond_lengths_ang": {"Ru": [2.52, 2.53, 2.55, 2.55, 2.68, 2.7], "Al": [2.87, 2.99, 2.99], "species Cl": [2.4]}, "height_over_the_clean_face's_outermost_heavy_atom_ang": 0.0, "binding_energy_eV": {"r²SCAN": 72.33, "RPBE": 72.38, "PBEsol": 72.36}, "shifts": [{"from": "the substrate's own line", "eV": {"r²SCAN": 0.71, "RPBE": 0.68, "PBEsol": 0.69}, "initial-state_part_in_r²SCAN_eV": 0.82, "final-state_part_in_r²SCAN_eV": -0.11}], "in_r²SCAN": {"bader_charge_without_and_with_the_hole_e": [1.91, 0.6], "correction_for_the_hole's_images_already_included_eV": 0.0}}, {"line": "Ru 3d5/2", "atom": "Ru6", "which_is": "surface Ru bonded to 6 Al and 4 Ru, and to Ge and Cl of the species", "atoms_like_it_with_itself": 1, "bond_lengths_ang": {"Al": [2.55, 2.59, 2.6, 2.7, 2.71, 2.73], "Ru": [2.91, 3.08, 3.09, 3.13], "species Ge": [2.42], "species Cl": [2.47]}, "height_over_the_clean_face's_outermost_heavy_atom_ang": 0.2, "binding_energy_eV": {"r²SCAN": 278.99, "RPBE": 279.0, "PBEsol": 278.98}, "shifts": [{"from": "the substrate's own line", "eV": {"r²SCAN": 0.32, "RPBE": 0.29, "PBEsol": 0.29}, "initial-state_part_in_r²SCAN_eV": 0.34, "final-state_part_in_r²SCAN_eV": -0.02}], "in_r²SCAN": {"bader_charge_without_and_with_the_hole_e": [-1.42, -1.31], "correction_for_the_hole's_images_already_included_eV": 0.0}}, {"line": "Ru 3d5/2", "atom": "Ru7", "which_is": "surface Ru bonded to 6 Al and 4 Ru, and to Cl of the species", "atoms_like_it_with_itself": 3, "bond_lengths_ang": {"Al": [2.51, 2.56, 2.59, 2.6, 2.63, 2.68], "Ru": [2.91, 2.96, 3.01, 3.02], "species Cl": [2.45]}, "height_over_the_clean_face's_outermost_heavy_atom_ang": 0.1, "binding_energy_eV": {"r²SCAN": 278.69, "RPBE": 278.72, "PBEsol": 278.71}, "shifts": [{"from": "the substrate's own line", "eV": {"r²SCAN": 0.03, "RPBE": 0.01, "PBEsol": 0.03}, "initial-state_part_in_r²SCAN_eV": 0.17, "final-state_part_in_r²SCAN_eV": -0.14}], "in_r²SCAN": {"bader_charge_without_and_with_the_hole_e": [-1.52, -1.39], "range_of_the_like_atoms'_initial-state_shifts_from_this_one_eV": [-0.05, 0.02], "correction_for_the_hole's_images_already_included_eV": 0.0}}], "agreement_of_the_functionals": {"shifts_whose_sign_they_agree_on": 6, "shifts_whose_sign_they_disagree_on": 0, "other_shifts_within_0.1_eV_of_zero_in_one_or_more": 1, "their_mean_span": "0.11 eV, or 6% of the shifts' mean size"}, "clean_face's_top_atoms'_binding_energies_in_r²SCAN_eV": ["Ru bonded to 6 Al and 4 Ru, 0.0 Å deep: 278.53", "Al bonded to 6 Ru and 4 Al, 0.0 Å deep: 71.71", "Al bonded to 8 Ru and 6 Al, 2.1 Å deep: 71.68", "Ru bonded to 8 Al and 6 Ru, 2.1 Å deep: 278.81"], "structure": {"about": "In Å, with z along the outward normal. The atoms with lines are numbered, and the rest of the species and the slab's nearest atoms follow.", "cell_ang": [[11.907, 0.0, 0.0], [-5.954, 8.42, 0.0], [0.0, 0.0, 21.0]], "atoms": ["Ge1 0.00 0.00 0.00", "Cl2 0.40 3.56 0.05", "Cl3 0.29 0.20 2.12", "Ru4 -1.28 4.34 -1.63", "Al5 3.17 2.33 -1.91", "Ru6 1.74 0.05 -1.68", "Ru7 4.65 0.09 -1.82", "Cl -2.94 3.63 0.08", "Cl 3.29 0.94 0.03", "Ru -1.33 0.04 -1.87", "Ru -4.24 4.31 -1.84", "Ru 1.65 4.37 -1.87", "Al 0.19 2.13 -1.92", "Al -2.77 2.10 -1.87", "Al 6.10 -1.96 -1.92", "Ru 4.69 4.34 -1.92", "Ru 1.68 2.19 -3.95", "Ru 4.66 2.20 -3.98", "Al -2.75 6.40 -1.95", "Al 3.18 0.10 -3.96", "Al 0.24 -2.05 -1.92", "Al 6.16 2.21 -1.91", "Al 6.13 0.10 -4.00", "Al 0.22 0.08 -3.95", "Al 0.18 4.31 -3.95", "Al -2.77 4.30 -3.94", "Al 3.16 4.31 -3.98", "Ru 7.61 0.07 -1.93", "Ru 4.66 -2.01 -3.98", "Ru 1.68 -2.01 -3.97", "Ru -1.29 2.20 -3.95"]}, "run_times": ["the ground state of a slab in VASP, in PBEsol and then RPBE and then r²SCAN (69 atoms): 1,061 s on 16 vCPUs (Intel Xeon).", "a core hole of a slab in VASP, in PBEsol and then RPBE and then r²SCAN, 7 runs (69 atoms): 775 to 1,364 s each on 16 vCPUs (AMD EPYC, Intel Xeon)."]}